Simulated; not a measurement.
{"formula": "MnTaNbO6", "space_group": "P4_2nm", "property": "refractive index and optical absorption", "method": {"name": "r²SCAN+U by independent particles, moved to HSE06's gap, without excitons, local fields, phonons or spin–orbit coupling", "program": "dft", "known_error": "We have no test on magnets, and in our tests on 54 other crystals with direct gaps over 1.2 eV, it missed the refractive index measured below the gap by 3% on average."}, "notes": ["In a magnet one shift for all transitions is crude, and those within an ion's own shell, which colour many such crystals, are missing.", "The onsets share the error of HSE06's gap. In our tests on 44 magnetic insulators of 3d metals, HSE06 missed the measured gap, mostly an edge of absorption, by 0.7 eV on average, and was usually too wide.", "The remaining notes are on the crystal's structure and ground state.", "In our tests on oxides of divalent Mn or Ni, the gap in r²SCAN with a U was mostly too narrow, by up to 1.8 eV.", "r²SCAN+U can choose the wrong magnetic order, or give one to a crystal that really has none."], "caution": "Some of these results are doubtful; see the notes after them.", "values": {"refractive_index_at_long_wavelengths": 2.31, "electronic_permittivity": 5.32, "refractive_index_at_589_nm": 2.44, "refractive_index_at_589_nm_by_polarisation": {"across c": 2.44, "along c": 2.42}, "birefringence_at_long_wavelengths": 0.018, "birefringence_at_589_nm": 0.02, "abbe_number": 11, "onset_of_direct_absorption_at_1_per_μm_eV": 2.98, "onset_above_band_gap_eV": 0.23, "onset_of_direct_absorption_at_10_per_μm_eV": 3.25, "direct_absorption_at_589_nm_per_μm": 0, "efficiency_of_an_ideal_solar_cell_0.5_μm_thick_by_direct_absorption_percent": 4.6}, "structure": {"cell": {"a": 4.778, "c": 9.315}, "sites": [["Mn", "2a", 0, 0, 0], ["Ta", "2a", 0, 0, 0.3328], ["Nb", "2a", 0, 0, 0.6676], ["O", "4c", 0.1854, 0.1854, 0.4995], ["O", "4c", 0.2066, 0.2066, 0.1813], ["O", "4c", 0.207, 0.207, 0.8187]], "relaxed_in": "r²SCAN+U (U = 1.7 eV on Mn)", "starting_structure": "a calculated one from the Alexandria database"}, "ground_state": {"method": "r²SCAN+U", "program": "dft", "energy_above_hull_meV_per_atom": 25, "magnetic_order": "antiferromagnetic"}, "notes_on_the_results": {"notes": ["Every transition is moved up by 0.85 eV, which makes the least direct gap 2.75 eV, as in HSE06. That is also its band gap.", "The transition across r²SCAN+U's least direct gap is forbidden or nearly so: its Kane energy 2|p|²/m is under 0.01 eV. The first transition at that point whose mean Kane energy is 1 eV or more lies 1.68 eV higher.", "Some polarisation reaches 1 per μm at 2.97 eV, and at 3.15 eV all of them do, a spread of 0.18 eV. By axis, it is first reached at 2.98 eV across c and 3.15 eV along c.", "Up to 10 eV, the mean ε₂, smoothed by 0.1 eV, has peaks of 4.3 at 3.5 eV and 6.7 at 5.4 eV.", "Sunlight (AM1.5G) offers 3.5 mA/cm² above the band gap of 2.75 eV, of which a film 500 nm thick on a mirror, with no reflection at its front, absorbs 2.1. With only the radiative loss of a perfect absorber with that gap, a film's efficiency would be 4.6%.", "The order of its spins splits polarisations that the given structure makes alike, so the spread of the onsets is unsure, and the birefringence may owe something to that order.", "The remaining notes are on the crystal's structure and ground state.", "Another structure of this formula, one from the Materials Project in space group P2_12_12, lies 25 meV per atom below the crystal."]}, "run_times": {"this_property": ["HSE06 single point with band energies (36 atoms, 45 k-points, bands at 9 k-points, spin-polarised): 2.1 min on 32 vCPUs (AMD EPYC).", "r²SCAN+U single point with independent-particle optics (36 atoms, 96 k-points, 311 bands, k·p interpolation between the k-points, spin-polarised): 5.1 min on 16 vCPUs (AMD EPYC).", "r²SCAN+U single point with independent-particle optics (36 atoms, 96 k-points, 1 k-point for the optics, 109 empty bands, spin-polarised): 92 s on 16 vCPUs (AMD EPYC).", "Together these used 2.9 vCPU-hours."]}}